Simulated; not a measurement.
{"formula": "Tl2ReCl5F", "space_group": "I4mm", "property": "band gap", "method": {"name": "HSE06, without phonons or spin–orbit coupling", "program": "dft", "known_error": "In our one test on a magnet of a 4d or 5d metal HSE06's gap was about 2 eV wider than the measured one, and in 44 magnetic insulators of 3d metals it missed by 0.7 eV on average."}, "notes": ["Whether the gap is direct is judged in the zone of the magnetic cell, which is twice as large as the crystal's primitive cell and folds its bands.", "Excitations within a partly filled d shell can absorb light far below this gap.", "Spin–orbit coupling, which is left out, may change this gap.", "The remaining notes are on the crystal's structure and ground state.", "The magnetic orders were compared without spin–orbit coupling, which is strong on Re, and can change which is lowest.", "r²SCAN+rVV10 can choose the wrong magnetic order, or give one to a crystal that really has none."], "values": {"band_gap_eV": 2.81, "gap_type": "indirect", "least_direct_gap_eV": 2.97, "band_gap_with_spin_orbit_eV": null}, "structure": {"cell": {"a": 6.859, "c": 9.48}, "sites": [["Tl", "4b", 0, 0.5, 0], ["Re", "2a", 0, 0, 0.2486], ["Cl", "2a", 0, 0, 0.4957], ["Cl", "8c", 0.243, 0.243, 0.2472], ["F", "2a", 0, 0, 0.0429]], "relaxed_in": "r²SCAN+rVV10", "starting_structure": "a calculated one from the Alexandria database"}, "ground_state": {"method": "r²SCAN+rVV10", "program": "dft", "energy_above_hull_meV_per_atom": 20, "band_gap_eV": 1.68, "band_gap_with_spin_orbit_eV": 1.53, "magnetic_order": "antiferromagnetic"}, "notes_on_the_results": {"notes": ["HSE06 with spin–orbit coupling isn't set up here for magnets. The change that the coupling makes in r²SCAN+rVV10 would leave a gap of 2.66 eV, but what it does to this partly filled shell there needn't hold in HSE06."]}, "run_times": {"this_property": ["HSE06 single point with band energies (18 atoms, 3×3×3 k-mesh, bands at 8 k-points, spin-polarised): 99 s on 16 vCPUs (Intel Xeon)."]}}